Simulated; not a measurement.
{"formula": "TiNb2O7", "space_group": "Cm", "property": "second-order optical susceptibility", "method": {"name": "r²SCAN perturbation theory to third order, for the electrons at low frequency with the ions held", "program": "The DFT code, with our own scripts for the figures over directions", "known_error": "In our tests on 17 crystals with gaps over 1.5 eV in r²SCAN, a main entry was typically 15% from the one measured with infrared light and at worst 3 times it, in NaNO₂, and small entries were far rougher."}, "notes": ["The response has local fields but no excitons, and keeps r²SCAN's own gap, which is about 1.9 eV on its k-mesh, though a mesh can miss the band edges.", "d is half of χ⁽²⁾, in Voigt's notation with x along a, y along b and z normal to both. Symmetry, and Kleinman's at low frequency, gives the entries that aren't listed, and all change sign in the inverted crystal.", "A powder's d is Kurtz and Perry's root mean square over orientations, which ignores phase matching. The largest d is a size, without its sign.", "Miller's ratio is the powder's d over the cube of the mean linear susceptibility.", "The remaining notes are on the crystal's structure and ground state.", "The gap in r²SCAN is typically 20 to 30% too narrow, by our tests."], "caution": "Some of these results are doubtful; see the notes after them.", "values": {"powder_d_pm_per_V": 3.19, "largest_d_with_pump_and_harmonic_polarised_alike_pm_per_V": 7.31, "light_polarised_for_that_d": "along a", "d_pm_per_V": {"d11": -7.3, "d13": -0.59, "d32": -0.5, "d12": 0.33, "d33": -0.2, "d31": -0.1}, "refractive_indices_for_light_polarised": {"at θ = 35° from z and φ = 180° from x": 2.227, "at θ = 55° from z and φ = 0° from x": 2.236, "along b": 2.338}, "miller_ratio_pm_per_V": 0.045}, "measured": ["Measured on TiNb2O7 (alloy, C2/m): refractive index 2.37 (at 589 nm, spectroscopic ellipsometry)."], "structure": {"cell": {"a": 20.539, "b": 3.77, "c": 12.015, "beta": 120.13}, "sites": [["Ti", "2a", 0, 0, 0], ["Ti", "2a", 0.0789, 0, 0.6451], ["Ti", "2a", 0.2908, 0, 0.3643], ["Nb", "2a", 0.11, 0, 0.3649], ["Nb", "2a", 0.1818, 0, 0.0055], ["Nb", "2a", 0.7069, 0, 0.6413], ["Nb", "2a", 0.8213, 0, 0.0083], ["Nb", "2a", 0.892, 0, 0.6343], ["Nb", "2a", 0.9248, 0, 0.3746], ["O", "2a", 0.0259, 0, 0.4222], ["O", "2a", 0.048, 0, 0.1972], ["O", "2a", 0.0995, 0, 0.0188], ["O", "2a", 0.1261, 0, 0.815], ["O", "2a", 0.1736, 0, 0.6023], ["O", "2a", 0.2067, 0, 0.3805], ["O", "2a", 0.2504, 0, 0.1974], ["O", "2a", 0.2936, 0, 1.003], ["O", "2a", 0.3708, 0, 0.5817], ["O", "2a", 0.4037, 0, 0.3845], ["O", "2a", 0.4991, 0, -0.0004], ["O", "2a", 0.598, 0, 0.6291], ["O", "2a", 0.6261, 0, 0.4234], ["O", "2a", 0.7103, 0, 0.0074], ["O", "2a", 0.7526, 0, 0.8136], ["O", "2a", 0.7898, 0, 0.6196], ["O", "2a", 0.8264, 0, 0.4044], ["O", "2a", 0.8776, 0, 0.1976], ["O", "2a", 0.9014, 0, 0.9899], ["O", "2a", 0.9494, 0, 0.8037], ["O", "2a", 0.9754, 0, 0.5872]], "relaxed_in": "r²SCAN", "starting_structure": "a calculated one from the Materials Project"}, "ground_state": {"method": "r²SCAN", "program": "dft", "energy_above_hull_meV_per_atom": 24, "magnetic_order": "none"}, "notes_on_the_results": {"notes": ["A vibration at Γ is imaginary, at 396i cm⁻¹, so in r²SCAN the crystal would distort, unless zero-point motion or heat holds it. The values are for the structure as it stands.", "The remaining notes are on the crystal's structure and ground state.", "Another structure of this formula, one from the Materials Project in space group P1, lies 19 meV per atom below the crystal."]}, "run_times": {"this_property": ["r²SCAN DFPT Raman tensors and χ⁽²⁾ with their ground state (30 atoms, 24 k-points, 81-point k-mesh for the density and further k-points of its own for the field's response): 9.8 min on 16 vCPUs (AMD EPYC)."]}}